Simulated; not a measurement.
{"formula": "Na2O", "space_group": "Fm-3m", "property": "relaxed structure and ground state", "method": {"name": "r²SCAN+D4", "program": "dft", "in_general": "The crystal is relaxed with density functional theory in a plane-wave PAW code, using r²SCAN+D4, with spin. That is r²SCAN, a meta-GGA functional, with the D4 correction for dispersion forces. DFT starts from a learned potential's guess (PET-MAD or PET-OMat) where that lies near the starting structure, and from the starting structure too where the guess goes far. A few collinear magnetic orders are tried wherever a moment survives, and the relaxation keeps the starting symmetry unless such an order lowers it. All this is at 0 K, for perfectly ordered crystals, without zero-point energy, spin–orbit coupling or a Hubbard U. D4 adds an attraction between pairs of atoms, whose strength goes by their elements, their numbers of neighbours and their estimated charges, and a term for triples. For many elements the pairs' strength can change abruptly with the number of neighbours, which put steps of up to 40 meV per atom in the energies of their measured crystals as we scaled the cells. Such steps turned up with Be, Na, Mg, K, Ca, Cr, Mn, Fe, Co, Ni, Rb, Sr, Tc, Ru, Pd, In, Sn, Cs, Ba, Eu, Re, Os, Tl and Pb, though seldom with some of them. Smaller ones, of up to about 7 meV per atom, also turned up with some of the other elements, most often Mo and W."}, "notes": ["The dispersion term of r²SCAN+D4 can change abruptly with an atom's number of neighbours. As we scaled measured crystals' cells, this put steps of up to 18 meV per atom in the energies of some with Na. We didn't check this crystal or its elements' references for such a step. One could make its cell and energy wrong."], "values": {"volume_Å3_per_atom": 13.77, "density_g_per_cm3": 2.49, "formation_energy_eV_per_atom": -1.376, "band_gap_eV": 2.64, "least_direct_gap_eV": 2.64, "magnetic_order": "none"}, "structure": {"cell": {"a": 5.488}, "sites": [["Na", "8c", 0.25, 0.25, 0.25], ["O", "4a", 0, 0, 0]], "relaxed_in": "r²SCAN+D4", "starting_structure": "a measured one from the Crystallography Open Database", "before_relaxation": {"space_group": "Fm-3m", "cell": {"a": 5.55}, "sites": [["Na", "8c", 0.25, 0.25, 0.25], ["O", "4a", 0, 0, 0]]}}, "measured": ["Measured at an unlisted temperature: a = 5.550 Å (Zintl et al., Zeitschrift für Elektrochemie und angewandte physikalische Chemie 40, 588, 1934; COD 1010876). Cells that old were often given in kX units, and so may be 0.2% too short. The relaxed volume is 3.3% smaller."], "notes_on_the_results": {"notes": ["Relaxed Na₂O: space group Fm-3m, 3 atoms in the primitive cell, 13.77 Å³ per atom, 2.49 g/cm³", "Neighbours: Na has 4 O at 2.38 Å [NaO₄ tetrahedron]. O has 8 Na at 2.38 Å [ONa₈ cube]. The shortest Na–Na distance is 2.74 Å.", "Formation energy: −1.376 eV per atom, from bcc Na (space group Im-3m) and O₂ molecules.", "Magnetism: no moments survive from a start with parallel spins.", "Band gap (r²SCAN+D4): 2.64 eV, direct, at Γ. The valence bands are as high at a point near k = (0.25, 0.25, 0), to within 0.01 eV. Here k is in the reciprocal axes of the conventional cell."]}, "run_times": {"this_calculation": ["r²SCAN+D4 single point, 2 runs (3 atoms): 4 s (1,024 k-points) and 5 s (6×6×6 k-mesh, spin-polarised) on 4 vCPUs (AMD EPYC).", "r²SCAN+D4 relaxation (3 atoms, 6×6×6 k-mesh, 2 steps): 4 s on 4 vCPUs (AMD EPYC).", "r²SCAN+D4 single point with band energies, 2 runs (3 atoms, 6×6×6 k-mesh): 3 s (bands at 9 k-points) and 4 s (bands at 69 k-points) on 4 vCPUs (AMD EPYC).", "Together these used 80 vCPU-seconds."]}}